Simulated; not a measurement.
{"material": "amorphous Zn₅₀Ge₃₀In₂₀ oxide", "nominal_atomic_percent": {"Ge": 12.5, "In": 8.33, "O": 58.33, "Zn": 20.83}, "how_its_cells_were_made": "The learned potential PET-MAD-S 1.6 cooled 6 melts of about 97 atoms (starting temperature 3300 to 3600 K) at 73 to 80 K/ps, with its pressure corrected to DFT's, to 45% of their starting temperature, and then to 300 K in a few ps. VASP, in r²SCAN+rVV10 without spin, then relaxed each glass's atoms and volume at 0 K. Springs kept the hot anions from pairing. So fast a quench leaves more disorder than a real glass has, and the composition may really crystallise or unmix.", "cell": "Number 5 of 6. One cell's values scatter about the glass's.", "atoms_in_the_cell": {"Ge": 12, "In": 8, "O": 56, "Zn": 20}, "structure": {"method": "A learned potential's quench, last relaxed in r²SCAN+rVV10 by our DFT code.", "cubic_cell_side_angstrom": 10.71, "positions_angstrom": {"Ge": [[8.34, 9.72, 5.57], [2.07, 3.35, 2.54], [3.75, 2.04, 10.57], [6.11, 2.05, 5.64], [7.16, 5.31, 2.15], [10.25, 9.26, 1.58], [7.89, 1.92, 10.34], [8.55, 6.17, 10.07], [0.84, 10.22, 6.29], [4.59, 9.14, 3.48], [3.03, 7.63, 1.38], [4.42, 4.5, 3.44]], "In": [[1.47, 4.87, 5.44], [9.24, 6.36, 5.87], [7.06, 4.59, 7.46], [6.2, 7.72, 8.42], [3.91, 4.36, 7.63], [10.56, 5.92, 2.24], [4.57, 5.02, 10.55], [7.66, 8.52, 2.9]], "O": [[1.42, 7.06, 1.28], [8.63, 10.04, 1.52], [5.48, 5.6, 8.65], [10.16, 5.98, 0.0], [8.33, 4.5, 5.72], [7.62, 2.69, 8.72], [6.14, 9.31, 9.79], [0.69, 9.66, 2.84], [4.39, 0.91, 1.02], [4.4, 6.82, 0.76], [2.71, 5.1, 9.38], [7.21, 5.72, 0.43], [8.51, 0.45, 9.56], [1.06, 3.37, 4.1], [3.85, 10.71, 3.49], [9.81, 10.5, 6.12], [7.77, 1.68, 6.06], [4.97, 5.19, 4.88], [0.34, 6.37, 4.22], [1.48, 8.65, 5.85], [8.72, 4.65, 2.6], [3.01, 9.3, 0.68], [4.76, 3.1, 9.6], [4.84, 0.89, 5.92], [9.23, 2.95, 0.07], [2.59, 3.06, 6.64], [1.53, 0.67, 5.18], [7.6, 10.3, 4.08], [0.67, 3.28, 8.84], [5.41, 8.57, 4.89], [4.49, 8.58, 7.59], [6.87, 6.64, 3.25], [0.14, 9.35, 10.67], [6.97, 1.67, 1.08], [8.23, 7.76, 9.44], [6.39, 2.32, 3.9], [2.84, 5.93, 6.63], [1.7, 7.94, 8.77], [9.37, 1.92, 3.34], [8.78, 8.15, 4.9], [1.23, 0.04, 7.88], [5.59, 4.44, 2.06], [3.07, 3.38, 0.87], [5.59, 3.37, 6.69], [7.14, 6.7, 6.73], [2.83, 5.04, 2.91], [3.22, 8.01, 3.15], [0.11, 5.57, 6.91], [5.75, 9.16, 2.15], [3.73, 2.8, 3.56], [1.51, 1.64, 2.2], [0.69, 4.11, 1.55], [2.66, 1.08, 9.64], [9.45, 7.72, 2.02], [7.27, 9.79, 6.96], [8.64, 5.18, 8.65]], "Zn": [[6.03, 6.72, 5.14], [8.0, 0.83, 7.76], [1.74, 1.93, 8.06], [3.15, 1.74, 5.29], [5.07, 1.51, 2.71], [4.95, 9.8, 0.38], [1.44, 5.99, 8.2], [1.83, 9.87, 9.56], [5.3, 9.83, 6.45], [8.58, 3.03, 4.65], [0.58, 7.47, 10.21], [7.97, 9.5, 10.33], [2.44, 10.69, 2.05], [9.76, 3.04, 1.84], [7.85, 0.91, 2.64], [9.58, 3.52, 8.88], [0.42, 1.39, 3.85], [1.25, 8.1, 4.01], [2.85, 7.86, 7.09], [1.38, 4.06, 10.41]]}}, "density": {"method": "The volume that VASP's r²SCAN+rVV10 gave after the learned potential's quench.", "known_error": "It was 4% from the measured density (root mean square) in 45 oxide glasses and dense films.", "g_per_cm3": 5.4}, "thermal_conductivity": {"method": "Calculated by the harmonic theory of Allen and Feldman, in r²SCAN+rVV10 without spin, by our plane-wave PAW DFT code. That relaxed the cell's atoms again at its volume, to 0.003 eV/Å, and found its force constants by perturbation theory, at 500 eV and Γ. They were interpolated to 4×4×4 wavevectors, with the long-ranged forces of the Born charges. A mode's diffusivity sums its couplings to the others by the heat flux, and we gave that sum's delta function a Gaussian's standard deviation of 1 meV, which is four spacings of the lower half of the modes. The modes have Bose–Einstein statistics, and the structure is frozen at every temperature. Anharmonicity, the long free paths of sound waves, any electrons' heat and a film's interfaces are left out.", "known_error": "It usually reads low, and it failed its check on films. For about 55 bulk oxide glasses at room temperature, it gave a median 0.8 of the measured value, and 0.65 to 1.1 for eight in ten. About a quarter of those were measured as diffusivities, which we multiplied by our own heat capacities. For 19 oxide and nitride films the median was 0.8 too, but that range was 0.5 to 1.6, and it predicted the changes between one laboratory's films no better than assuming none. In–Zn and In–Ga–Zn oxides read 0.45 to 0.75, and no oxide of Hf or Zr could be checked. Other temperatures are nearly unchecked, and the cold values can be much lower still, as Si₃N₄'s was at 100 K.", "at_300_k_w_per_m_k": 0.681, "along_x_y_and_z_at_300_k_w_per_m_k": [0.677, 0.678, 0.688], "by_temperature_w_per_m_k": {"100 K": 0.421, "150 K": 0.533, "200 K": 0.603, "250 K": 0.649, "300 K": 0.681, "400 K": 0.72, "500 K": 0.741, "600 K": 0.754}}, "dielectric_response": {"method": "Perturbation theory in r²SCAN+rVV10 by our DFT code, on a shifted 2×2×2 mesh, with the ions' part from the harmonic modes at Γ. One soft mode can dominate that part in a cell.", "known_error": "These weren't themselves checked against measurements. In 356 oxide cells both constants were a median 2% above those of a method in VASP, whose static constant erred by about 25% against measured oxides. That one was 1.6 to 1.8 times too high for five of nine films with much La or Zr, and only 0.4 to 0.6 of the four highest measured constants, those of Nb₂O₅, SrTa₂O₆, LaLuO₃ and a bismuth borate.", "electronic_dielectric_constant": 3.77, "static_dielectric_constant": 13.2, "mean_born_charges_e": {"Ge": 3.28, "In": 3.26, "O": -1.93, "Zn": 2.13}}, "run_times": ["r²SCAN+rVV10 relaxation, perturbation theory with a field and Allen–Feldman sums in our DFT code (96 atoms): 574 s on 16 vCPUs (AMD EPYC)."]}